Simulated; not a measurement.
{"material": "amorphous SiO₂/largely crystalline HfO₂ with an oxide layer of 75% Ta and 25% Pr", "family": "dipole layers between amorphous silica and largely crystalline hafnia", "design": {"dopant": "Pr", "codopant": "Ta", "share": 75}, "added_cations_1e14_per_cm2": {"Pr": 1.81, "Ta": 5.44}, "method": "Learned potentials made this structure. NEP89 quenched the two films, and PET-MAD relaxed them, and then, with every mass set to 25 u, melted the middle of the stack at 5000 K, held it at 3200 K for 4.5 ps, cooled it to 1400 K in 9 ps and then to 100 K, and relaxed it. r²SCAN in our DFT code at 500 eV (PAW, Γ point, dipole correction) then relaxed it for up to 12 steps, towards 0.12 eV/Å. Atoms tagged 0 stayed where the potentials put them, and those tagged 2 moved as one body. The undoped stacks' and crystalline oxides' values were calculated beforehand in our DFT code, with the same PAW files. A threshold shift is the vacuum step of a blank, which is the same stack with a layer of HfO₂, less this stack's. The learned potential is poor for open 4f shells, so it melted La in place of Pr, and only the DFT relaxation tells the two apart. There Pr is trivalent, with its 4f electrons held in the core, so their levels are left out of the gap.", "check_against_measurements": "This method missed its check: for six elements, differences between mean shifts were 0.32 V off, where 0.25 was allowed and predicting no change gives 0.44. That supports a large change's direction, and not its size. The other quantities are unchecked. No measured shift was compared for Pr.", "limits": "There is no silicon channel, gate metal or fixed charge, and the layer was put at the interface by hand. The potentials have no explicit long-range electrostatics. PET-MAD's energies favour large dipoles more than r²SCAN's do, so it probably exaggerates differences between layers. The slab's free faces can set its gap. The melt's height is fixed by an assumed volume for each oxide, which the added thickness mostly repeats.", "note": "This is one small glass. Its step scatters from glass to glass by 0.6 to 1.2 V, depending on the layer, so only the mean of many is a prediction. A state's shares are as our DFT code divides it among the atoms, and another division would give other shares.", "caution": "Some of these results are doubtful; see the notes after them.", "zero_of_the_shifts": "The blank only adds HfO₂ to HfO₂, which should shift nothing, yet its vacuum step lies 0.26 ± 0.05 V from that of the stack with no layer, for an unknown cause. So the zero of these shifts is unsure by about that much, and those from the blank were mostly more negative than the measured ones. This layer's mean shift is negative from the blank and positive from the stack with no layer, so the calculation doesn't show which way it moves a threshold.", "threshold_shift_of_all_cells_V": {"mean": -0.26, "standard_error": 0.074, "cells": 127, "mean_from_the_stack_with_no_layer": 0.009}, "r2SCAN": {"vacuum_step_hafnia_less_silica_eV": -2.1, "slab_gap_eV": 3.847, "highest_filled_state_shares": {"O": 0.93, "Si": 0.03, "Hf": 0.0, "Ta": 0.02, "Pr": 0.02}, "lowest_empty_state_shares": {"O": 0.4, "Si": 0.0, "Hf": 0.59, "Ta": 0.02, "Pr": 0.0}, "threshold_shift_V": 0.242, "largest_force_left_eV_per_angstrom": 0.117, "dopants": {"Pr": {"effective_coordination_number": 5.84, "oxygen_bond_angstrom": 2.43, "share_of_its_oxygens_on_Si": 0.64, "share_of_its_oxygens_on_Hf": 0.09}, "Ta": {"effective_coordination_number": 4.57, "oxygen_bond_angstrom": 1.914, "share_of_its_oxygens_on_Si": 0.3, "share_of_its_oxygens_on_Hf": 0.3}}, "Si_O_Si_bridges": 42, "oxygens_on_one_Si": 12, "O_O_bonds": 0}, "structure_from_the_learned_potentials": {"cell_angstrom": [10.5, 10.5, 30.0], "elements": "O O Si O Si O O O O O Si Si O O O O O O O Si O O Si O O O O O Si O O O O Si O Si O Si O O Si O O O Si O O O Si O Si Si Si Si Si O O O O O O O O O Si Si Si Si O Si O Si Hf O O O Hf Hf O O O O O O Hf Hf O O O O O O O O O O O O O O O Hf Hf O O Hf Hf O O Hf Hf O O O Hf O O Hf Hf Hf O Hf O O O O O Hf O O Hf Hf O Hf O O O O Hf Hf O O Hf Hf O Ta O O O Ta Ta O O O O Ta O O Ta O Pr O Ta O Pr O O O O O", "tags": "00010011011110000011101100110101000001010110010010111111110011111000000011221221212122212111122122222211211112222122112211212112221121111212111211111111111111111111111111", "positions_angstrom": [[3.497, 2.172, 6.448], [4.709, 10.22, 8.775], [0.591, 2.062, 8.81], [7.452, 2.548, 9.458], [2.102, 1.363, 6.458], [1.678, 7.81, 5.35], [0.793, 2.096, 10.412], [2.866, 3.698, 10.809], [9.574, 1.588, 8.466], [8.528, 0.36, 10.63], [6.853, 3.959, 9.891], [9.0, 5.509, 11.66], [5.548, 3.676, 10.763], [1.025, 2.388, 5.793], [9.637, 4.157, 6.541], [4.038, 8.484, 6.002], [7.383, 0.137, 8.417], [5.687, 0.768, 6.608], [4.192, 8.209, 11.352], [4.229, 4.4, 11.364], [9.936, 6.22, 10.554], [10.448, 8.305, 9.083], [4.604, 1.014, 9.797], [7.957, 4.612, 10.847], [1.365, 6.654, 7.731], [8.922, 6.267, 8.162], [8.15, 8.155, 10.052], [2.25, 7.604, 9.98], [2.509, 8.99, 6.108], [9.71, 9.153, 11.99], [2.26, 10.498, 5.583], [3.185, 1.138, 10.541], [4.19, 7.248, 8.379], [8.236, 1.189, 9.285], [9.948, 6.637, 5.815], [6.011, 10.142, 7.749], [7.526, 5.428, 6.121], [3.822, 7.256, 10.041], [5.747, 3.474, 6.523], [4.442, 9.992, 13.068], [4.978, 2.168, 7.063], [8.215, 6.666, 12.505], [9.763, 4.809, 12.909], [4.911, 2.234, 8.706], [9.001, 5.64, 6.67], [6.493, 0.872, 13.672], [5.216, 6.1, 6.483], [1.629, 1.094, 8.007], [0.458, 9.084, 12.978], [0.963, 3.523, 8.17], [3.525, 2.782, 17.105], [9.324, 7.206, 9.418], [3.381, 8.751, 12.701], [2.204, 2.274, 11.207], [8.341, 9.333, 11.173], [4.236, 5.831, 10.618], [4.353, 4.175, 12.941], [2.064, 2.189, 12.812], [6.573, 4.87, 8.576], [2.074, 9.091, 7.661], [7.001, 9.312, 12.097], [5.629, 0.81, 11.072], [10.296, 5.829, 15.401], [4.78, 3.848, 17.27], [5.92, 10.45, 12.45], [6.244, 4.941, 6.969], [4.938, 7.596, 7.011], [1.471, 7.997, 8.656], [6.199, 8.6, 7.283], [1.042, 6.544, 6.132], [1.518, 5.007, 5.848], [0.704, 3.779, 6.568], [1.242, 6.182, 18.846], [6.401, 10.48, 18.952], [6.4, 6.542, 22.835], [9.9, 4.019, 22.645], [6.302, 4.038, 20.559], [8.15, 5.426, 23.127], [8.145, 9.306, 24.58], [5.852, 9.69, 16.132], [6.4, 4.017, 22.643], [1.891, 6.395, 16.945], [2.899, 6.541, 22.836], [9.968, 2.292, 19.002], [4.649, 5.427, 23.127], [1.148, 0.179, 23.112], [8.152, 6.867, 24.647], [8.319, 5.159, 20.94], [9.898, 1.298, 22.827], [2.698, 3.062, 15.734], [8.141, 10.476, 20.95], [3.016, 5.119, 19.002], [10.213, 7.455, 19.428], [4.647, 9.306, 24.584], [4.649, 6.866, 24.65], [1.139, 5.092, 20.884], [6.396, 9.27, 22.631], [4.647, 4.053, 24.596], [9.899, 6.544, 22.825], [4.647, 1.611, 24.641], [9.9, 9.273, 22.629], [6.4, 8.016, 24.217], [4.437, 6.556, 19.35], [7.835, 2.731, 20.269], [2.899, 9.267, 22.63], [6.369, 9.241, 20.592], [10.019, 3.752, 20.466], [2.989, 10.323, 18.808], [7.56, 1.704, 17.233], [1.148, 5.427, 23.125], [9.9, 8.014, 24.212], [1.15, 4.053, 24.598], [1.148, 1.61, 24.643], [4.66, 10.439, 21.049], [2.899, 8.016, 24.218], [2.898, 1.294, 22.825], [7.751, 7.713, 15.033], [4.805, 10.257, 17.78], [9.899, 2.76, 24.225], [6.399, 2.759, 24.223], [0.426, 10.314, 14.083], [1.152, 1.118, 19.023], [8.148, 4.052, 24.599], [4.792, 7.966, 20.714], [2.897, 4.017, 22.642], [5.001, 8.151, 18.019], [0.848, 0.919, 16.957], [4.647, 0.178, 23.111], [1.144, 6.866, 24.647], [6.398, 1.294, 22.829], [9.71, 9.077, 20.466], [2.989, 3.695, 20.445], [8.148, 1.611, 24.645], [3.055, 9.268, 20.547], [1.138, 10.156, 20.797], [4.516, 5.244, 21.064], [2.514, 7.567, 19.65], [1.148, 9.305, 24.583], [8.361, 6.252, 19.14], [8.149, 0.18, 23.112], [7.926, 7.939, 20.422], [8.58, 10.198, 15.846], [8.22, 1.206, 19.042], [2.899, 2.76, 24.221], [7.649, 5.023, 14.905], [6.517, 7.933, 16.481], [2.603, 2.594, 18.453], [0.22, 7.676, 13.777], [2.054, 5.337, 14.253], [6.419, 4.485, 16.389], [8.809, 6.31, 14.302], [9.784, 10.297, 18.89], [6.29, 5.744, 19.364], [6.279, 2.868, 15.284], [7.789, 7.676, 17.761], [7.593, 1.353, 15.356], [10.027, 5.001, 18.857], [0.66, 8.548, 16.273], [10.468, 10.161, 15.91], [5.66, 6.252, 16.203], [0.669, 3.523, 14.39], [9.086, 2.187, 14.832], [1.575, 6.838, 15.117], [3.015, 7.904, 14.062], [4.228, 2.267, 14.059], [1.309, 2.483, 20.636], [4.276, 1.36, 16.746], [7.69, 4.693, 17.656], [1.891, 9.259, 12.232], [4.789, 2.835, 20.249]]}, "structure_after_r2SCAN": {"cell_angstrom": [10.5, 10.5, 30.0], "elements": "O O Si O Si O O O O O Si Si O O O O O O O Si O O Si O O O O O Si O O O O Si O Si O Si O O Si O O O Si O O O Si O Si Si Si Si Si O O O O O O O O O Si Si Si Si O Si O Si Hf O O O Hf Hf O O O O O O Hf Hf O O O O O O O O O O O O O O O Hf Hf O O Hf Hf O O Hf Hf O O O Hf O O Hf Hf Hf O Hf O O O O O Hf O O Hf Hf O Hf O O O O Hf Hf O O Hf Hf O Ta O O O Ta Ta O O O O Ta O O Ta O Pr O Ta O Pr O O O O O", "tags": "00010011011110000011101100110101000001010110010010111111110011111000000011221221212122212111122122222211211112222122112211212112221121111212111211111111111111111111111111", "positions_angstrom": [[3.497, 2.172, 6.448], [4.709, 10.22, 8.775], [0.591, 2.062, 8.81], [7.449, 2.543, 9.444], [2.102, 1.363, 6.458], [1.678, 7.81, 5.35], [0.828, 2.114, 10.408], [2.907, 3.746, 10.761], [9.574, 1.588, 8.466], [8.546, 0.363, 10.627], [6.884, 3.963, 9.882], [9.094, 5.476, 11.591], [5.568, 3.725, 10.739], [1.025, 2.388, 5.793], [9.637, 4.157, 6.541], [4.038, 8.484, 6.002], [7.383, 0.137, 8.417], [5.687, 0.768, 6.608], [4.22, 8.368, 11.244], [4.259, 4.466, 11.34], [10.008, 6.187, 10.476], [10.448, 8.305, 9.083], [4.62, 1.022, 9.772], [8.03, 4.56, 10.835], [1.365, 6.654, 7.731], [8.922, 6.267, 8.162], [8.169, 8.141, 10.046], [2.25, 7.616, 9.986], [2.509, 8.99, 6.108], [9.752, 9.179, 11.964], [2.26, 10.498, 5.583], [3.234, 1.166, 10.568], [4.19, 7.248, 8.379], [8.236, 1.189, 9.285], [9.948, 6.637, 5.815], [6.011, 10.142, 7.749], [7.526, 5.428, 6.121], [3.831, 7.31, 10.021], [5.747, 3.474, 6.523], [4.506, 10.158, 12.974], [4.978, 2.168, 7.063], [8.331, 6.646, 12.424], [9.95, 4.86, 12.826], [4.911, 2.234, 8.706], [9.001, 5.64, 6.67], [6.629, 0.978, 13.501], [5.216, 6.1, 6.483], [1.629, 1.094, 8.007], [0.499, 9.185, 12.954], [0.963, 3.523, 8.17], [3.802, 2.937, 16.855], [9.34, 7.2, 9.401], [3.439, 8.93, 12.585], [2.246, 2.327, 11.174], [8.378, 9.328, 11.149], [4.268, 5.927, 10.664], [4.407, 4.254, 12.903], [2.13, 2.25, 12.782], [6.573, 4.87, 8.576], [2.074, 9.091, 7.661], [7.028, 9.306, 12.064], [5.717, 0.846, 10.979], [10.583, 5.841, 15.311], [5.048, 3.971, 17.105], [6.009, 10.509, 12.349], [6.244, 4.941, 6.969], [4.938, 7.596, 7.011], [1.471, 7.997, 8.656], [6.199, 8.6, 7.283], [1.042, 6.544, 6.132], [1.518, 5.007, 5.848], [0.704, 3.779, 6.568], [1.482, 6.338, 18.537], [6.645, 10.626, 18.525], [6.651, 6.719, 22.436], [10.151, 4.196, 22.246], [6.567, 4.23, 20.145], [8.401, 5.604, 22.728], [8.397, 9.483, 24.181], [5.958, 9.727, 15.737], [6.651, 4.195, 22.244], [2.322, 6.56, 16.696], [3.151, 6.719, 22.437], [10.214, 2.394, 18.642], [4.9, 5.605, 22.728], [1.399, 0.356, 22.713], [8.404, 7.044, 24.248], [8.57, 5.322, 20.573], [10.15, 1.476, 22.428], [2.924, 3.264, 15.546], [8.399, 10.668, 20.518], [3.236, 5.244, 18.674], [10.454, 7.619, 19.098], [4.898, 9.484, 24.185], [4.901, 7.043, 24.251], [1.375, 5.28, 20.529], [6.648, 9.447, 22.232], [4.899, 4.23, 24.197], [10.151, 6.722, 22.426], [4.899, 1.788, 24.242], [10.151, 9.45, 22.23], [6.652, 8.194, 23.818], [4.65, 6.714, 18.982], [8.107, 2.89, 19.928], [3.151, 9.445, 22.231], [6.609, 9.385, 20.182], [10.259, 3.894, 20.084], [3.225, 10.448, 18.431], [7.644, 2.154, 16.949], [1.4, 5.604, 22.726], [10.151, 8.192, 23.813], [1.401, 4.23, 24.198], [1.4, 1.788, 24.244], [4.922, 10.609, 20.643], [3.151, 8.193, 23.818], [3.15, 1.471, 22.426], [8.054, 7.853, 14.798], [5.021, 10.37, 17.392], [10.151, 2.938, 23.826], [6.65, 2.937, 23.824], [0.356, 10.3, 14.138], [1.442, 1.284, 18.686], [8.399, 4.23, 24.2], [5.025, 8.135, 20.361], [3.149, 4.195, 22.242], [5.23, 8.304, 17.722], [1.162, 1.038, 16.652], [4.899, 0.355, 22.712], [1.396, 7.043, 24.248], [6.65, 1.471, 22.43], [9.945, 9.272, 20.048], [3.261, 3.845, 20.111], [8.4, 1.788, 24.246], [3.313, 9.42, 20.171], [1.359, 10.341, 20.388], [4.758, 5.401, 20.684], [2.748, 7.708, 19.347], [1.399, 9.483, 24.184], [8.616, 6.436, 18.814], [8.4, 0.358, 22.712], [8.198, 8.124, 20.114], [8.606, 10.453, 15.844], [8.416, 1.409, 18.641], [3.15, 2.937, 23.822], [7.997, 5.133, 14.878], [6.747, 8.031, 16.163], [2.904, 2.698, 18.196], [0.381, 7.704, 13.649], [2.235, 5.45, 13.973], [6.705, 4.544, 16.224], [9.13, 6.398, 14.161], [9.973, 10.386, 18.338], [6.529, 6.038, 19.098], [6.434, 3.066, 14.956], [8.004, 7.875, 17.479], [7.75, 1.558, 15.092], [10.298, 5.147, 18.493], [0.681, 8.546, 16.224], [10.517, 10.195, 16.018], [5.936, 6.316, 15.99], [0.863, 3.59, 14.335], [9.251, 2.335, 14.543], [1.825, 6.902, 14.913], [3.166, 8.061, 13.941], [4.366, 2.284, 13.897], [1.533, 2.671, 20.296], [4.525, 1.523, 16.393], [7.902, 4.784, 17.592], [1.928, 9.448, 12.214], [5.067, 2.996, 19.933]]}, "notes_on_the_results": {"known_limit": "Where our DFT code holds a lanthanide's 4f shell in the core, it uses pslibrary's PAW files with an added f projector. That projector was set by agreement with VASP, so a repeat in VASP isn't wholly independent. "}, "run_times": ["melt and quench of 2 cells with the learned potential PET-MAD, 64 runs (170 atoms): 3,091 to 5,997 s each on 4 vCPUs (AMD EPYC, Intel Xeon).", "r²SCAN relaxation in our DFT code, 128 runs (170 atoms): 136 to 836 s each on 16 vCPUs (AMD EPYC, Intel Xeon).", "HSE06 single point in our DFT code, 4 runs (170 atoms): 491 to 578 s each on 16 vCPUs (AMD EPYC)."]}